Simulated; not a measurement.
{"formula": "CuAuIn2", "space_group": "Amm2", "property": "orbital make-up of the electronic states", "method": {"name": "r²SCAN, with Löwdin's projections of the states", "program": "our DFT code", "known_error": "In our tests on 61 crystals, our DFT code and VASP agreed within 0.05 eV on a centre and 1 point on a share nine times in ten, but another choice of orbitals often changes a share by 10 to 60% of itself, and typically moves a centre by 0.1 eV, or by 0.3 for an early metal's d and 0.7 for a metal's p."}, "notes": ["Our DFT code projects the states on free atoms' orbitals, made orthogonal by Löwdin's method, and our own script averages over energy, so counts and shares are approximate.", "A shell's centre is the mean energy of the middle 80% of its filled states, over all its element's atoms, and its marks are the means around their 10% and 90% points. Its count includes its share of the bonds, so a formally empty shell has one too.", "Energies are from the Fermi level, and states are counted down to −12 eV, or −17 for In 5s and In 5p. A shell may have gaps between its marks, so its centre is a mean and needn't be a level. Weight in a distant band can pull a mark far out, and the centre too.", "Densities of states are of both spins, and are converged to about 5%, except beside narrow peaks and in dips. Those at the Fermi level are averaged over about 0.1 eV, so beside a steep edge they take in its tail.", "The rest of the states lies in shells that aren't named, such as most elements' outer s, or in no orbital, as between the atoms. Most metals' empty p shells aren't projected on, so their neighbours' counts and shares take in part of that weight.", "These states are calculated without spin–orbit coupling, which would split Au 5d and In 5p."], "structure": {"cell": {"a": 4.163, "b": 3.651, "c": 10.235}, "sites": [["Cu", "2a", 0, 0, 0], ["Au", "2b", 0.5, 0, 0.1593], ["In", "2a", 0, 0, 0.7386], ["In", "2b", 0.5, 0, 0.4364]], "relaxed_in": "r²SCAN", "starting_structure": "a calculated one from the Alexandria database"}, "values": {"filled_shells": {"Cu 3d": {"electrons_per_atom": 9.7, "centre_eV": -3.02, "lower_mark_eV": -4.0, "upper_mark_eV": -2.4}, "Au 5d": {"electrons_per_atom": 9.6, "centre_eV": -5.21, "lower_mark_eV": -6.2, "upper_mark_eV": -3.4}, "In 5s": {"electrons_per_atom": 1.3, "centre_eV": -5.16, "lower_mark_eV": -8.6, "upper_mark_eV": -0.9}, "In 5p": {"electrons_per_atom": 2.1, "centre_eV": -3.69, "lower_mark_eV": -7.8, "upper_mark_eV": -0.6}}, "states_at_the_fermi_level_per_eV_per_atom": 0.31, "mean_states_per_eV_per_atom_in_ranges_from_the_fermi_level": {"−1.5 to 0 eV": 0.37, "−0.3 to 0 eV": 0.33, "0 to 0.3 eV": 0.29, "0 to 1.5 eV": 0.29}, "shares_at_the_fermi_level_percent": {"In 5p": 54, "In 5s": 18, "Cu 3d": 6, "Au 5d": 6, "the rest": 15}, "states_at_the_fermi_level_per_eV_per_atom_of_its_element": {"Cu 3d": 0.08, "Au 5d": 0.074, "In 5s": 0.11, "In 5p": 0.33}}, "ground_state": {"method": "r²SCAN", "program": "our DFT code", "energy_above_hull_meV_per_atom": 116, "magnetic_order": "none"}, "notes_on_the_results": {"notes": ["Within 1.5 eV of the Fermi level the density of states, per eV and atom and averaged over about 0.1 eV, is highest (0.41) at −1.10 eV. Within 1.5 eV of the Fermi level it is lowest (0.27) at +1.00 eV.", "The remaining notes are on the crystal's structure and ground state.", "The crystal's relaxation began in space group Pm with 4 atoms in the primitive cell, and ended within 0.03 Å of the higher symmetry of space group Amm2."]}, "run_times": {"this_property": ["Our DFT code, r²SCAN single point with density of states (4 atoms, 630 k-points, 3,952-point k-mesh for the density of states): 27 s on 16 vCPUs (AMD EPYC)."]}}